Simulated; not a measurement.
{"formula": "Ce2Ir4GeSi3", "space_group": "P-4m2", "property": "plasma frequency and Fermi velocity", "method": {"name": "r²SCAN", "program": "The DFT code and BoltzTraP2 26.3.1", "known_error": "In our tests on 28 metals, its plasma frequencies missed the measured ones by 13% in the median and were mostly too high, most of all in the magnets Fe and FeSn, at 1.7 and 2.6 times the measured."}, "notes": ["BoltzTraP2 interpolated the bands from 432 irreducible k-points. The sums over the Fermi surface are at 300 K, without spin–orbit coupling. The plasma frequency is Drude's, unscreened. All electrons are taken to have one mean free path λ, which isn't calculated. Correlations that make electrons heavier are left out.", "These are the figures of the magnetic order that is given, and can change much with that order.", "Where Ce's 4f states lie at the Fermi level, their correlation can make the real velocity and plasma frequency far lower.", "The remaining notes are on the crystal's structure and ground state.", "r²SCAN leaves the 4f electron of trivalent Ce at the Fermi level, which can make an insulator a metal. A partly filled 4f shell has several states in r²SCAN, and a calculation can end in one that is up to 0.1 eV per atom above the lowest.", "r²SCAN can give a metal moments that are too large, or that the real one lacks, and can choose the wrong order."], "caution": "The crystal's structure or ground state is in some doubt; see the notes after the results.", "values": {"plasma_frequency_eV": 3.1, "rms_fermi_velocity_1e5_m_per_s": 3.06, "resistivity_times_mean_free_path_1e-16_ohm_m2": 18.7, "lowest_plasma_frequency_eV": 0.98, "highest_plasma_frequency_eV": 3.73, "resistivity_times_mean_free_path_along_best_axis_1e-16_ohm_m2": 13.1, "resistivity_times_mean_free_path_along_worst_axis_1e-16_ohm_m2": 139}, "structure": {"cell": {"a": 4.182, "c": 9.9}, "sites": [["Ce", "2g", 0, 0.5, 0.2551], ["Ir", "1a", 0, 0, 0], ["Ir", "1b", 0.5, 0.5, 0], ["Ir", "2g", 0, 0.5, 0.6317], ["Ge", "1c", 0.5, 0.5, 0.5], ["Si", "1d", 0, 0, 0.5], ["Si", "2g", 0, 0.5, 0.8722]], "relaxed_in": "r²SCAN", "starting_structure": "a calculated one from the Alexandria database"}, "ground_state": {"method": "r²SCAN", "program": "dft", "energy_above_hull_meV_per_atom": 0, "magnetic_order": "antiferromagnetic", "kind_of_order_is_decided_in_this_method": false}, "notes_on_the_results": {"notes": ["The plasma frequency is 3.73 eV in the ab plane and 0.98 along c, with a root mean square of 3.10. On their own k-mesh, these sums have 0.68 states per eV and atom at the Fermi level.", "The resistivity times λ is 13.1 × 10⁻¹⁶ Ω m² in the ab plane and 139 along c, with a harmonic mean of 18.7.", "The remaining notes are on the crystal's structure and ground state.", "The magnetic order is undecided, since the lowest states are too close to rank with confidence."]}, "run_times": {"this_property": ["r²SCAN single point with band energies, 8 runs (20 atoms, 288 k-points, spin-polarised): from 27 s (bands at 40 k-points) to 12 min (bands at 320 k-points) on 16 vCPUs, summing to 32 min.", "BoltzTraP2, band interpolation and Boltzmann transport, 4 runs (20 atoms, 30 bands): from 5 s (40 irreducible k-points) to 9 s (432 irreducible k-points) on 4 vCPUs (AMD EPYC), summing to 25 s.", "Together these used 8.4 vCPU-hours."]}}